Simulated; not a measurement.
{"formula": "Cs2Ho2HfS6", "space_group": "C2/m", "property": "band gap", "method": {"name": "HSE06, without phonons or spin–orbit coupling, but for the values that name the coupling", "program": "our DFT code", "known_error": "In our tests on six semiconductors with 4f electrons in the core, HSE06's gap was narrower than the measured one, mostly an edge of absorption, by 0.35 eV on average and by up to 0.6."}, "notes": ["Real 4f levels can lie within the gap, and absorb light below it.", "Coordinates of k are in the reciprocal axes of the conventional cell.", "The remaining notes are on the crystal's structure and ground state.", "Ho is calculated as trivalent, with its 4f electrons held in the core, so their moment and levels are left out. Its PAW file is pslibrary's, regenerated with an added f projector that was set by agreement with VASP.", "The ground state's values with spin–orbit coupling are our DFT code's without it, plus the changes that VASP finds in r²SCAN, since our DFT code can't add it with our PAW files that hold 4f electrons in the core."], "values": {"band_gap_eV": 2.91, "gap_type": "indirect", "valence_top_at": "Γ", "conduction_bottom_at": "zone-boundary point k = (0, 1, 0)", "least_direct_gap_eV": 3.26, "least_direct_gap_at": "zone-boundary point k = (0, 1, 0)", "band_gap_with_spin_orbit_eV": 2.84, "least_direct_gap_with_spin_orbit_eV": 3.24}, "structure": {"cell": {"a": 6.744, "b": 11.628, "c": 8.482, "beta": 105.94}, "sites": [["Cs", "4g", 0, 0.1696, 0], ["Ho", "4h", 0, 0.3333, 0.5], ["Hf", "2c", 0, 0, 0.5], ["S", "4i", 0.2549, 0, 0.3238], ["S", "8j", 0.22, 0.1578, 0.6775]], "relaxed_in": "r²SCAN+rVV10", "starting_structure": "a calculated one from the Alexandria database"}, "ground_state": {"method": "r²SCAN+rVV10", "program": "our DFT code", "energy_above_hull_meV_per_atom": 0, "band_gap_eV": 2.32, "band_gap_with_spin_orbit_eV": 2.26, "magnetic_order_without_4f_moments": "none"}, "notes_on_the_results": {"notes": ["The gap with spin–orbit coupling is HSE06's, less the 0.07 eV that the coupling takes from the gap in VASP's r²SCAN on this structure. That is only an estimate. The least direct gap with it is estimated in the same way. The coupling can't be added in our DFT code, since our PAW files with 4f electrons in the core are only scalar-relativistic."]}, "run_times": {"this_property": ["Our DFT code, HSE06 single point with band energies (11 atoms, 30 k-points, bands at 4 k-points): 2.9 min on 16 vCPUs (Intel Xeon)."]}}